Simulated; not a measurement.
{"material": "amorphous Sn₅₉Al₂₇In₁₄ oxide", "family": "amorphous oxide semiconductors", "design": {"base": "Sn", "second": "Al", "second_percent": 27, "third": "In", "third_percent": 14, "fourth": null, "fourth_percent": 0}, "nominal_atomic_percent": {"Al": 9.66, "In": 5.01, "O": 64.22, "Sn": 21.11}, "method": "One cell of this glass, which learned potentials quenched from the melt and DFT then relaxed. One cell's values scatter about the glass's. Springs kept the hot anions from pairing. So fast a quench leaves more disorder than a real glass has, and the composition may really crystallise or unmix. VASP then calculated the cells in r²SCAN+rVV10 at one k-point, without spin. A cell counts as relaxed if no force is over 0.15 eV/Å. A learned potential proposes how the ions follow a strain or a field, and directions in which it slides are pinned. That can leave one cell's modulus a fifth too high. The moduli are Voigt's averages, an upper bound. Neighbours are counted within 1.32 times the cation's usual distance to its three nearest anions, and their means are over the cations. The mean bond length averages each kind of bond's median. The formation energy is from the elements' crystals and molecules, whose runs had their own cutoff and k-meshes, with no correction. The electrons' responses are plain r²SCAN's. The spectrum is of independent electrons on a finer mesh, with the empty bands raised by HSE06's shift. Tauc's line is fitted where α is 30,000 to 200,000 per cm, and no gap is given where it ends well below the cells' lowest transitions. The index is at 633 nm, from ε∞ in a finite field, with that spectrum's dispersion.", "check_against_measurements": {"summary": "Against measurements on dense films and bulk glasses of oxides and oxynitrides, this method's mean error, and its root-mean-square error in a change, were: density 1% low and 5% (45 cases); Young's modulus 18% low and 21% (29 cases); index 1% high and 3% (34 cases); dielectric constant κ 3% low and 37% (76 cases); Tauc gap 13% low and 23% (31 cases, and 1 with no value). Over amorphous materials of all sorts, they were 1% high and 2% for 50 bond lengths, and 1% high and 13% for 53 coordination numbers. No formation energy or thermal conductivity was compared.", "properties": {"density": {"bar": "met", "least_change_taken_as_resolved": "12%"}, "Young's modulus": {"bar": "missed, with an error in a change of 21% (23% among films), against a bar of 11% and 64% for predicting no change", "least_change_taken_as_resolved": "26%"}, "refractive index": {"bar": "missed, with an error in a change of 4.1% among films, against a bar of 3.5% and 19% for predicting no change", "least_change_taken_as_resolved": "7%"}, "dielectric constant κ": {"bar": "missed, with an error in a change of 37% (45% among films), against a bar of 15% and 90% for predicting no change", "least_change_taken_as_resolved": "57%"}, "mean bond length": {"bar": "missed, with an error in a change of 2.7% among films, against a bar of 2% and 22% for predicting no change", "least_change_taken_as_resolved": "4%"}, "mean coordination number": {"bar": "missed, with an error in a change of 13% (15% among films), against a bar of 10% and 69% for predicting no change", "least_change_taken_as_resolved": "17%"}}}, "atoms_in_the_cell": {"Al": 9, "In": 5, "O": 63, "Sn": 21}, "density_g_per_cm3": 6.018, "youngs_modulus_gpa": 149.277, "mean_coordination": 5.629, "mean_bond_length_angstrom": 2.027, "formation_energy_ev_per_atom": -2.117, "bulk_modulus_gpa": 129.815, "shear_modulus_gpa": 57.048, "failures": [], "structure_from_the_learned_potential": {"cubic_cell_side_angstrom": 10.628, "positions_angstrom": {"Al": [[7.419, 8.142, 5.973], [5.712, 5.327, 1.628], [0.023, 1.678, 9.307], [5.718, 0.415, 0.854], [2.879, 4.828, 0.109], [0.95, 9.798, 0.206], [1.264, 7.109, 9.58], [0.764, 3.668, 2.473], [5.847, 9.304, 8.657]], "In": [[1.31, 9.206, 6.751], [3.279, 0.498, 9.244], [10.564, 7.848, 2.201], [9.591, 3.251, 6.302], [1.95, 1.66, 6.043]], "O": [[3.977, 8.223, 2.058], [8.76, 8.754, 6.998], [0.416, 8.044, 0.249], [8.897, 1.071, 2.508], [1.647, 7.687, 3.382], [2.672, 6.557, 0.033], [3.117, 4.033, 9.155], [6.431, 9.58, 1.813], [1.126, 1.955, 2.673], [10.22, 10.547, 9.947], [7.041, 4.103, 1.93], [9.985, 6.334, 3.522], [9.612, 2.841, 10.399], [4.327, 9.023, 4.35], [8.794, 8.812, 1.993], [4.627, 10.497, 7.913], [5.371, 5.278, 7.595], [5.455, 6.437, 5.394], [6.277, 1.519, 2.265], [1.555, 10.362, 4.724], [4.499, 5.646, 2.946], [5.174, 9.759, 10.314], [1.911, 3.8, 1.113], [2.628, 3.629, 6.186], [4.769, 7.771, 8.815], [7.211, 1.166, 10.589], [2.947, 6.133, 5.416], [7.26, 3.796, 9.827], [0.989, 9.964, 2.039], [2.34, 6.458, 8.003], [1.586, 1.204, 10.449], [8.202, 4.219, 4.696], [7.07, 10.604, 8.205], [6.984, 8.487, 4.326], [1.614, 0.427, 7.701], [3.269, 8.692, 6.572], [0.51, 2.939, 8.011], [6.892, 6.525, 2.653], [3.725, 2.968, 3.045], [0.271, 8.123, 8.371], [1.568, 4.621, 3.718], [9.225, 1.289, 8.145], [0.231, 7.732, 5.778], [8.772, 6.123, 0.91], [0.548, 5.394, 9.529], [0.077, 2.021, 5.141], [5.379, 3.62, 4.954], [5.388, 2.364, 8.342], [7.575, 8.561, 9.613], [4.628, 4.504, 0.454], [9.673, 3.795, 2.193], [2.508, 9.277, 10.094], [5.999, 8.641, 6.859], [6.328, 0.419, 4.779], [3.711, 0.411, 2.535], [9.307, 10.014, 4.454], [5.774, 6.816, 0.512], [0.132, 5.167, 6.42], [3.865, 1.12, 5.372], [4.305, 1.534, 0.213], [8.002, 6.482, 6.073], [8.631, 5.866, 8.509], [7.708, 3.362, 7.101]], "Sn": [[2.782, 1.895, 1.465], [5.116, 1.777, 3.888], [4.092, 8.031, 0.072], [3.582, 4.486, 4.424], [4.141, 6.949, 7.053], [7.462, 7.881, 0.865], [9.214, 4.829, 10.027], [8.456, 5.209, 2.957], [4.798, 10.08, 6.002], [9.687, 6.881, 7.217], [8.053, 2.431, 1.291], [5.237, 4.083, 9.206], [6.72, 4.826, 6.011], [7.311, 1.947, 8.617], [2.702, 9.416, 3.204], [8.858, 9.837, 8.675], [1.691, 4.547, 7.798], [7.669, 10.134, 3.318], [5.303, 7.46, 3.596], [10.607, 0.599, 3.626], [1.031, 6.28, 4.722]]}}, "structure_relaxed_by_dft": {"cubic_cell_side_angstrom": 10.601, "positions_angstrom": {"Al": [[7.39, 8.106, 5.948], [5.684, 5.306, 1.63], [0.032, 1.677, 9.289], [5.708, 0.409, 0.852], [2.859, 4.826, 0.109], [0.958, 9.798, 0.209], [1.257, 7.101, 9.55], [0.753, 3.66, 2.467], [5.855, 9.266, 8.633]], "In": [[1.299, 9.193, 6.738], [3.288, 0.525, 9.208], [10.532, 7.822, 2.188], [9.556, 3.218, 6.31], [1.947, 1.655, 6.017]], "O": [[3.966, 8.206, 2.052], [8.722, 8.717, 6.968], [0.429, 8.041, 0.246], [8.878, 1.071, 2.498], [1.65, 7.654, 3.362], [2.664, 6.551, 0.026], [3.101, 4.028, 9.129], [6.404, 9.547, 1.815], [1.125, 1.953, 2.666], [10.191, 10.531, 9.929], [7.012, 4.09, 1.93], [9.953, 6.317, 3.519], [9.593, 2.828, 10.375], [4.311, 8.999, 4.347], [8.773, 8.798, 1.978], [4.633, 10.467, 7.892], [5.351, 5.257, 7.58], [5.444, 6.422, 5.376], [6.271, 1.507, 2.261], [1.552, 10.335, 4.721], [4.471, 5.637, 2.94], [5.18, 9.733, 10.281], [1.897, 3.799, 1.112], [2.637, 3.619, 6.171], [4.764, 7.739, 8.797], [7.2, 1.15, 10.558], [2.938, 6.121, 5.414], [7.241, 3.776, 9.809], [0.981, 9.944, 2.042], [2.318, 6.464, 7.984], [1.581, 1.202, 10.429], [8.173, 4.181, 4.686], [7.071, 10.566, 8.156], [6.965, 8.47, 4.308], [1.61, 0.445, 7.694], [3.254, 8.681, 6.562], [0.504, 2.942, 7.998], [6.87, 6.501, 2.651], [3.726, 2.964, 3.031], [0.238, 8.117, 8.358], [1.557, 4.606, 3.713], [9.216, 1.29, 8.113], [0.23, 7.72, 5.762], [8.76, 6.119, 0.902], [0.542, 5.39, 9.507], [0.074, 2.026, 5.118], [5.367, 3.611, 4.944], [5.352, 2.337, 8.336], [7.56, 8.536, 9.58], [4.601, 4.49, 0.461], [9.637, 3.784, 2.187], [2.513, 9.278, 10.066], [5.975, 8.594, 6.842], [6.326, 0.42, 4.773], [3.699, 0.406, 2.525], [9.29, 9.981, 4.449], [5.755, 6.787, 0.509], [0.129, 5.149, 6.399], [3.859, 1.122, 5.351], [4.31, 1.538, 0.218], [7.984, 6.45, 6.036], [8.599, 5.802, 8.454], [7.659, 3.324, 7.077]], "Sn": [[2.78, 1.898, 1.464], [5.119, 1.781, 3.885], [4.081, 8.02, 0.07], [3.568, 4.476, 4.409], [4.133, 6.941, 7.034], [7.436, 7.861, 0.861], [9.2, 4.816, 10.003], [8.425, 5.191, 2.968], [4.794, 10.058, 5.987], [9.658, 6.854, 7.187], [8.033, 2.43, 1.284], [5.221, 4.065, 9.192], [6.697, 4.809, 5.999], [7.285, 1.926, 8.595], [2.692, 9.39, 3.199], [8.862, 9.799, 8.64], [1.688, 4.546, 7.763], [7.656, 10.111, 3.308], [5.29, 7.448, 3.58], [10.58, 0.598, 3.616], [1.026, 6.267, 4.711]]}}, "run_times": ["melt and quench on the learned potential PET-MAD-S 1.6 (with VASP's single points, to correct its pressure), 6 runs (98 to 103 atoms): 2,500 to 3,396 s each on 16 vCPUs (AMD EPYC, Intel Xeon).", "r²SCAN+rVV10 relaxation in VASP, 6 runs (98 to 103 atoms): 360 to 1,014 s each on 16 vCPUs (AMD EPYC, Intel Xeon).", "r²SCAN response to a field in VASP, 4 runs (98 to 103 atoms): 1,776 to 2,482 s each on 16 vCPUs (AMD EPYC, Intel Xeon).", "r²SCAN+rVV10 force constants in VASP, 4 runs (98 to 103 atoms): 606 to 1,171 s each on 16 vCPUs (AMD EPYC).", "r²SCAN+rVV10 elastic constants in VASP, 6 runs (98 to 103 atoms): 1,040 to 2,772 s each on 16 vCPUs (AMD EPYC, Intel Xeon).", "HSE06 levels in VASP, 4 runs (98 to 103 atoms): 238 to 371 s each on 16 vCPUs (AMD EPYC).", "r²SCAN optical spectrum in VASP, 4 runs (98 to 103 atoms): 1,467 to 2,328 s each on 16 vCPUs (AMD EPYC, Intel Xeon)."]}